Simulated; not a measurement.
{"formula": "HfO2", "space_group": "Fm-3m", "property": "band gap's change with temperature", "method": {"name": "the non-adiabatic theory of Allen, Heine and Cardona, with r²SCAN's electrons and harmonic phonons from displaced atoms in a supercell", "program": "VASP 6.6.1, with our DFT code for the Born charges and the electronic permittivity; phonopy 4.13.0 to test the phonons; and our own scripts for the force constants", "known_error": "In our tests on tetrahedral group IV, III–V and II–VI semiconductors, 12 slopes near 300 K were typically 12% off measurement, mostly too gentle, and 15 zero-point shifts 40% off (most against the values in Miglio et al., arXiv:2011.12765), mostly too large in size, but other crystals may err far more: in LiH the method missed nearly all of the gap's measured fall from 0 to 300 K."}, "notes": ["The values leave out spin–orbit coupling.", "The remaining notes are on the crystal's structure and ground state.", "The gap in r²SCAN is typically 20 to 30% too narrow, by our tests."], "structure": {"cell": {"a": 5.058}, "sites": [["Hf", "4a", 0, 0, 0], ["O", "8c", 0.25, 0.25, 0.25]], "relaxed_in": "r²SCAN", "starting_structure": "a calculated one from the Materials Project"}, "values": {"slope_at_300_K_meV_per_K": null, "zero_point_shift_meV": null, "shift_at_300_K_meV": null}, "ground_state": {"method": "r²SCAN", "program": "our DFT code", "energy_above_hull_meV_per_atom": 81, "band_gap_eV": 4.3, "band_gap_with_spin_orbit_eV": 4.31, "magnetic_order": "none"}, "notes_on_the_results": {"notes": ["No shift is given. In r²SCAN it has an imaginary phonon, of 28i meV, away from Γ, so there are no harmonic vibrations to average over. That phonon's wave vector is (1, 0, 0), in the reciprocal axes of the cell that is given. Anharmonicity, which is left out, may still hold a warm crystal in this structure.", "The remaining notes are on the crystal's structure and ground state.", "The crystal lies 81 meV per atom above another structure of this formula, a measured one (COD 1528988) in space group P2_1/c."]}, "run_times": {"this_property": ["Our DFT code, r²SCAN single point (3 atoms, 7×7×7 k-mesh): 4 s on 4 vCPUs (AMD EPYC).", "Our DFT code, r²SCAN DFPT permittivity and Born charges with their ground state (3 atoms, 7×7×7 k-mesh, 7×7×7 k-mesh for the density and further k-points of its own for the field's response): 7 s on 4 vCPUs (AMD EPYC).", "The learned potential PET-OMAD, relaxation, and quasi-harmonic phonons in supercells (3-atom unit cell): 30 s on 4 vCPUs (AMD EPYC).", "The learned potential PET-MAD, relaxation, and quasi-harmonic phonons in supercells (3-atom unit cell): 46 s on 4 vCPUs (AMD EPYC)."]}}